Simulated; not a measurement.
{"formula": "CeRu2Si2", "space_group": "I4/mmm", "property": "a calculation that gave no result", "of": "relaxed structure and ground state", "method": {"name": "optB86b-vdW", "program": "VASP 6.6.1", "in_general": "The crystal is relaxed with density functional theory in VASP, a plane-wave PAW code, using optB86b-vdW, a nonlocal van der Waals functional, with spin. DFT starts from a learned potential's guess (PET-MAD or PET-OMat) where that lies near the starting structure, and from the starting structure too where the guess goes far. A few collinear magnetic orders are tried wherever a moment survives, and the relaxation keeps the starting symmetry unless such an order lowers it. All this is at 0 K, for perfectly ordered crystals, without zero-point energy, spin–orbit coupling or a Hubbard U. VASP gives the energies, forces and stresses, and our own optimiser moves the atoms and the cell, with the stress corrected for the finite cutoff."}, "notes": ["Its times may leave out other runs that it had begun."], "structure": {"relaxed_in": null, "starting_structure": "a measured one from the Crystallography Open Database", "before_relaxation": {"space_group": "I4/mmm", "cell": {"a": 4.185, "c": 9.794}, "sites": [["Ce", "2a", 0, 0, 0], ["Ru", "4d", 0, 0.5, 0.25], ["Si", "4e", 0, 0, 0.3684]]}}, "notes_on_the_results": {"notes": ["The electrons settled in another state when the bands were calculated."]}, "run_times": {"this_calculation": ["VASP, optB86b-vdW single point, 18 runs: from 47 s (5 atoms, 288 k-points, light settings) to 13 min (10 atoms, 144 k-points, spin-polarised, light settings) on 16 vCPUs, summing to 94 min.", "The learned potential PET-OMat, finite-difference Hessian to precondition DFT's relaxation (5 atoms): 10 s on 4 vCPUs (AMD EPYC).", "VASP, optB86b-vdW relaxation (5 atoms, 245 k-points, 4 steps): 3.2 min on 16 vCPUs (Intel Xeon).", "VASP, optB86b-vdW single point with band energies (5 atoms, 512 k-points, bands at 153 k-points, spin-polarised): 9.1 min on 16 vCPUs (AMD EPYC).", "Together these used 28 vCPU-hours."]}}